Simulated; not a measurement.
{"formula": "LaIrIn", "space_group": "P-62m", "property": "Mössbauer parameters", "of": {"nucleus": "193Ir"}, "method": {"name": "r²SCAN", "program": "dft", "known_error": "These runs use's own PAW data, which differ from the ground state's."}, "notes": ["Spin–orbit coupling is left out, which can move the gradients at and beside Ir and In. In our tests it moved some heavy elements' by next to nothing, and Bi's in Bi₂Se₃ by over half."], "structure": {"cell": {"a": 7.61, "c": 4.175}, "sites": [["La", "3f", 0.4141, 0, 0], ["Ir", "1a", 0, 0, 0], ["Ir", "2d", "1/3", "2/3", 0.5], ["In", "3g", 0.7554, 0, 0.5]], "relaxed_in": "r²SCAN", "starting_structure": "a calculated one from the Alexandria database"}, "values": {"sites": {"Ir1": {"isomer_shift_mm_per_s": 0.39, "quadrupole_splitting_mm_per_s": 1.34, "Vzz_1e21_V_per_m2": 8.72, "asymmetry": 0, "Vzz_axis": "along c"}, "Ir2": {"isomer_shift_mm_per_s": 1.58, "quadrupole_splitting_mm_per_s": 4.22, "Vzz_1e21_V_per_m2": 27.4, "asymmetry": 0, "Vzz_axis": "along c"}}, "mean_isomer_shift_mm_per_s": 1.18}, "ground_state": {"method": "r²SCAN", "program": "dft", "energy_above_hull_meV_per_atom": 0, "magnetic_order": "none"}, "notes_on_the_results": {"notes": ["The parameters are for atoms at rest. Velocities are for the γ ray of 73 keV. The splitting has the sign of eQVzz, for the ground level's tabulated quadrupole moment Q of +751 mb (Stone, IAEA, INDC(NDS)-0833, 2021). A site's number counts its element's sites in the structure's order.", "By Löwdin's projections in the DFT code, Ir1's d orbitals hold 8.18 electrons, and dxy + dx²−y² − (dxz + dyz)/2 − dz² is +0.05, with z along the axis of Vzz; Ir2's d orbitals hold 8.18 electrons, and dxy + dx²−y² − (dxz + dyz)/2 − dz² is −0.04, with z along the axis of Vzz. These counts move charge from anions to cations, so they compare only between sites with like neighbours, and to about 0.03 electron. A positive imbalance makes Vzz more positive, but uneven p orbitals, which aren't counted, often outweigh it.", "The isomer shift is against Ir metal, from the density at the nucleus by a straight line that is fitted to the measured shifts of 7 sites. So few sites make the known error itself unsure, and five of them are complex ions, which we calculated in salts of our own choice."]}, "run_times": {"this_property": ["r²SCAN single point with electric field gradients (9 atoms, 2,420 k-points): 4.1 min on 4 vCPUs (Intel Xeon).", "r²SCAN single point with electric field gradients on a coarser k-mesh as a check (9 atoms, 1,215 k-points): 39 s on 4 vCPUs (Intel Xeon).", "r²SCAN single point (9 atoms, 588 k-points): 44 s on 4 vCPUs (AMD EPYC).", "Together these used 22 vCPU-minutes."]}}